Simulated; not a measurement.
{"formula": "NaNO2", "space_group": "Imm2", "property": "relaxed structure and ground state", "method": {"name": "r²SCAN", "program": "dft", "in_general": "The crystal is relaxed with density functional theory in a plane-wave PAW code, using r²SCAN, a meta-GGA functional, with spin. DFT starts from a learned potential's guess (PET-MAD or PET-OMat) where that lies near the starting structure, and from the starting structure too where the guess goes far. A few collinear magnetic orders are tried wherever a moment survives, and the relaxation keeps the starting symmetry unless such an order lowers it. All this is at 0 K, for perfectly ordered crystals, without zero-point energy, spin–orbit coupling, a Hubbard U or long-range dispersion forces."}, "values": {"volume_Å3_per_atom": 12.96, "density_g_per_cm3": 2.21, "formation_energy_eV_per_atom": -0.933, "cohesive_energy_eV_per_atom": 3.82, "band_gap_eV": 2.86, "least_direct_gap_eV": 3.03, "magnetic_order": "none"}, "structure": {"cell": {"a": 3.488, "b": 5.389, "c": 5.514}, "sites": [["Na", "2a", 0, 0, 0], ["N", "2a", 0, 0, 0.4639], ["O", "4d", 0, 0.1959, 0.5875]], "relaxed_in": "r²SCAN", "starting_structure": "a measured one from the Crystallography Open Database", "before_relaxation": {"space_group": "Imm2", "cell": {"a": 3.502, "b": 5.379, "c": 5.521}, "sites": [["Na", "2a", 0, 0, 0], ["N", "2a", 0, 0, 0.4656], ["O", "4d", 0, 0.1965, 0.5883]]}}, "measured": ["Measured at 30 K: a = 3.502 Å, b = 5.379 Å and c = 5.521 Å (Gohda et al., Acta Crystallographica B, 2000; COD 2101996). The relaxed volume is 0.3% smaller. In the measured cell, the relaxed fractional coordinates put every atom within 0.01 Å of its measured place."], "notes_on_the_results": {"notes": ["Relaxed NaNO₂: space group Imm2, 4 atoms in the primitive cell, 12.96 Å³ per atom, 2.21 g/cm³", "Neighbours: Na has 6 O (4 at 2.44 and 2 at 2.51 Å) and 1 N at 2.56 Å [1 more N at 2.96 Å]. N has 2 O at 1.26 Å (114° apart) and 1 Na at 2.56 Å. O has 1 N at 1.26 Å and 3 Na (2 at 2.44 and 1 at 2.51 Å). The shortest Na–Na distance is 3.49 Å.", "Formation energy: −0.933 eV per atom, from bcc Na (space group Im-3m), N₂ molecules and O₂ molecules.", "Magnetism: no moments survive from a start with parallel spins.", "Band gap (r²SCAN): 2.86 eV, indirect, from the zone-boundary point k = (0.5, 0.5, 0.5) to a point near k = (0.44, 0, 0). The least direct gap is 3.03 eV, at a point near k = (0.47, 0, 0.03). Here k is in the reciprocal axes of the conventional cell."]}, "run_times": {"this_calculation": ["The learned potential PET-MAD, first guess at the structure, which DFT may not use (4 atoms): 13 s on 4 vCPUs (Intel Xeon).", "r²SCAN single point, 2 runs (4 atoms): 6 s (768 k-points) and 10 s (180 k-points, spin-polarised) on 4 vCPUs.", "r²SCAN relaxation (4 atoms, 180 k-points, 5 steps): 9 s on 4 vCPUs (AMD EPYC).", "r²SCAN single point with band energies, 3 runs (4 atoms, 180 k-points): from 2 s (bands at 22 k-points) to 4 s (bands at 196 k-points) on 4 vCPUs, summing to 9 s.", "Together these used 3.1 vCPU-minutes."]}}